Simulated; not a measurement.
{"formula": "PaNpO4", "space_group": "R-3m", "property": "effective masses", "method": {"name": "r²SCAN without spin–orbit coupling or phonons, as the bare bands' conductivity masses, averaged over each edge's carriers at 300 K", "program": "The DFT code and BoltzTraP2 26.3.1"}, "notes": ["A carrier's mass is the harmonic mean over directions.", "The distance to the next band is the least at one k-point, among the states within 0.1 eV of the edge.", "The masses are averaged over magnetic domains.", "The moments are held in their order, which a real crystal may have lost at 300 K. Another order, even of nearly the same energy, can halve or double a heavy mass.", "The magnetic cell is 4 times as large as the crystal's primitive cell. That folds the bands, so the next band can be the same one, brought from another wavevector.", "In reality an actinide's 5f bands are much changed by spin–orbit coupling and by correlation, which are left out, so the figures for any edge that is made of them are only a rough guide.", "The remaining notes are on the crystal's structure and ground state.", "One compound that might be among its lowest competing phases, Pa₄NpO₁₀ (structure by analogy, space group C2/m, with 30 atoms in its primitive cell), went uncalculated, so the energy above the hull may be too low.", "Few compounds of Pa have been made, so a missing competing phase is likelier than usual.", "A partly filled 5f shell has several states in r²SCAN, and a calculation can end in one that is up to 0.1 eV per atom above the lowest, with another gap and another ranking of the magnetic orders.", "The ground state's moments on neptunium are the spins alone, without the orbital moments that spin–orbit coupling brings. The real moments on neptunium, and their order, may be quite different, or they may vanish.", "r²SCAN puts the filled 5f levels of neptunium too high and the empty ones too low, so the real gap may be much wider than r²SCAN's, as it was by 1.5 to 2 eV in our tests of three dioxides.", "With spin–orbit coupling a gap in r²SCAN is usually too narrow, so it needn't be nearer the real one than the gap without.", "r²SCAN can choose the wrong magnetic order, or give one to a crystal that really has none."], "caution": "Some of these results are doubtful; see the notes after them.", "values": {"electron_mass_mₑ": 3.3, "electron_masses_by_direction_mₑ": {"in the ab plane": 2.6, "along c": 7.2}, "electron_density_of_states_mass_mₑ": 5.9, "effective_density_of_conduction_states_at_300_K_per_cm3": 3.6e+20, "distance_to_the_next_conduction_band_of_its_spin_eV": 0.0, "hole_mass_mₑ": 9.8, "hole_masses_by_direction_mₑ": {"in the ab plane": 12, "along c": 7.1}, "hole_density_of_states_mass_mₑ": 7.5, "effective_density_of_valence_states_at_300_K_per_cm3": 5.1e+20, "distance_to_the_next_valence_band_of_its_spin_eV": 0.07}, "structure": {"cell": {"a": 3.896, "c": 18.763}, "sites": [["Pa", "3a", 0, 0, 0], ["Np", "3b", 0, 0, 0.5], ["O", "6c", 0, 0, 0.1174], ["O", "6c", 0, 0, 0.3683]], "relaxed_in": "r²SCAN", "starting_structure": "a calculated one from the Alexandria database"}, "ground_state": {"method": "r²SCAN", "program": "dft", "energy_above_hull_meV_per_atom": 0, "magnetic_order": "antiferromagnetic", "kind_of_order_is_decided_in_this_method": false}, "notes_on_the_results": {"notes": ["Spin–orbit coupling, which is left out, takes much of r²SCAN's gap, so the real masses may be far from these, and even several times lighter.", "The gap of these bands, 0.25 eV, is well under HSE06's, 1.22, so their edges may be other states than the real ones, or have other shapes.", "The remaining notes are on the crystal's structure and ground state.", "The magnetic order is undecided, since the states that were compared may fill their orbitals differently.", "In its magnetic order, a distortion shifts atoms by up to 0.01 Å, which is averaged out in the structure that is given."], "on_the_method": {"known_error": "We have no test on magnets or on bands as narrow as its electrons' and holes', whose masses depend strongly on the functional, and whose real carriers often hop as small polarons."}}, "run_times": {"this_property": ["r²SCAN single point with band energies, 5 runs (24 atoms, 128 k-points, spin-polarised): from 46 s (bands at 55 k-points) to 3.9 min (bands at 320 k-points) on 16 vCPUs, summing to 12 min.", "BoltzTraP2, band interpolation and Boltzmann transport (24 atoms, 30 bands, 578 irreducible k-points): 21 s on 4 vCPUs (Intel Xeon).", "Together these used 3.1 vCPU-hours."]}}